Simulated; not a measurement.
{"formula": "Y3Ir2In3", "space_group": "P-62m", "property": "relaxed structure and formation energy", "method": {"name": "r²SCAN", "program": "our DFT code", "known_error": "On alloys and other crystals with few anions or none in our tests, it missed measured formation enthalpies by 0.05 eV per atom and volumes by 1.5% on average. Its competing phases and elements may have used any of our builds. Put on one zero, their energies agreed within 0.13 meV per atom in nine of ten, but about one magnetic run in fifty ended in another state."}, "notes": ["A learned potential took the relaxation's first steps, and DFT finished it. No distortion of lower symmetry was looked for, except any that an order of spins or orbitals brings, so the crystal may be unstable against one.", "The values with spin–orbit coupling rest on a further run, with no atom moved. All the others leave it out. In our tests on six compounds, our DFT code and VASP differed by 0.01 eV per atom on average in the coupling's effect on the formation energy.", "The hull is built from a list of measured and predicted phases of these elements, in the same method. Most of those were relaxed by a learned potential and then loosely by DFT, which in a few left the potential's cell as it was.", "In our tests the cohesive energies of 22 transition metals missed by 0.4 eV per atom on average, and a compound carries its elements' errors in proportion.", "The states at the Fermi level are averaged over about 0.1 eV.", "The formation energy is relative to hcp Y (ferromagnetic in r²SCAN, unlike the real metal; the moments lower that metal by about 40 meV per Y atom), fcc Ir and tetragonal In.", "Our list of phases has no other structure of this formula, so none was compared."], "values": {"formation_energy_eV_per_atom": -0.739, "energy_above_hull_meV_per_atom": 48, "cohesive_energy_eV_per_atom": 4.96, "band_gap_eV": 0.0, "states_at_fermi_level_per_eV_per_atom": 0.54, "unenhanced_sommerfeld_coefficient_mJ_per_K2_per_mol_of_atoms": 1.28, "density_g_per_cm3": 9.03, "volume_Å3_per_atom": 22.88, "magnetic_order": "none", "formation_energy_with_spin_orbit_eV_per_atom": -0.728, "band_gap_with_spin_orbit_eV": 0.0, "states_at_fermi_level_with_spin_orbit_per_eV_per_atom": 0.54, "dimensions_of_bonding": 3, "is_polar": false, "nearest_neighbours_Å": {"Y–Ir": 2.92, "Ir–In": 2.95}, "neighbours": {"Y": "4 Ir at 2.92 Å and 6 In (2 at 3.18 and 4 at 3.32 Å)", "Ir": "6 Y at 2.92 Å and 3 In at 2.95 Å", "In": "2 Ir at 2.95 Å, 4 In (2 at 3.09 and 2 at 3.71 Å) and 6 Y (2 at 3.18 and 4 at 3.32 Å)"}, "shortest_distances_of_other_pairs_Å": {"Y–Y": 3.71, "Ir–Ir": 3.71}, "lowest_mixture_of_other_formulas": [{"formula": "Y3Ir2In4", "space_group": "P-6", "share_of_atoms": 0.562, "formation_energy_eV_per_atom": -0.767, "structure_is_by_analogy": true}, {"formula": "Y2Ir2In", "space_group": "Immm", "share_of_atoms": 0.223, "formation_energy_eV_per_atom": -0.849, "structure_is_from": "OQMD"}, {"formula": "Y11Ir4In9", "space_group": "Cmmm", "share_of_atoms": 0.214, "formation_energy_eV_per_atom": -0.774, "structure_is_from": "Alexandria"}], "energy_above_that_mixture_meV_per_atom": 48}, "structure": {"cell": {"a": 7.551, "c": 3.707}, "sites": [["Y", "3f", 0.4207, 0, 0], ["Ir", "2d", "1/3", "2/3", 0.5], ["In", "3g", 0.7636, 0, 0.5]], "relaxed_in": "r²SCAN", "before_relaxation": {"source": "a calculated one from the Alexandria database", "space_group": "P-62m", "cell": {"a": 7.622, "c": 3.69}, "sites": [["Y", "3f", 0.4201, 0, 0], ["Ir", "2d", "1/3", "2/3", 0.5], ["In", "3g", 0.7647, 0, 0.5]]}}, "notes_on_the_results": {"notes": ["The relaxed crystal is itself among the listed phases, one from Alexandria.", "No lower state came from starting with parallel or opposed spins."]}, "run_times": {"relaxation_and_ground_state": ["The learned potential PET-MAD, first guess at the structure, which DFT may not use (8 atoms): 17 s on 4 vCPUs (AMD EPYC).", "Our DFT code, r²SCAN single point, 10 runs: from 11 s (8 atoms, 360 k-points, light settings) to 36 s (16 atoms, 5×5×5 k-mesh, spin-polarised, light settings) on 4 vCPUs (AMD EPYC), summing to 3.3 min.", "Our DFT code, r²SCAN single point (16 atoms, 180 k-points, spin-polarised, light settings): 31 s on 16 vCPUs (AMD EPYC).", "Our DFT code, r²SCAN relaxation (8 atoms, 250 k-points, 5 steps): 25 s on 4 vCPUs (AMD EPYC).", "Our DFT code, r²SCAN relaxation (8 atoms, 637 k-points, 5 steps): 12 s on 16 vCPUs (AMD EPYC).", "Our DFT code, r²SCAN single point with band energies (8 atoms, 297 k-points, bands at 132 k-points): 34 s on 4 vCPUs (AMD EPYC).", "Our DFT code, r²SCAN single point with density of states (8 atoms, 128 k-points, 1,024-point k-mesh for the density of states): 23 s on 4 vCPUs (AMD EPYC).", "Our DFT code, r²SCAN+SOC single point with density of states (8 atoms, 128 k-points, 1,024-point k-mesh for the density of states): 21 s on 16 vCPUs (AMD EPYC).", "Together these used 37 vCPU-minutes."]}}